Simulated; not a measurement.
{"formula": "CsHgCdF6", "space_group": "C2/m", "property": "electric field gradients and quadrupole couplings", "method": {"name": "r²SCAN", "program": "dft", "known_error": "These runs use the DFT code's usual PAW data, as the ground state did."}, "notes": ["The gradients are for atoms at rest. Vzz is the tensor's principal value of largest size. A coupling is the size of eQVzz/h, for the isotope's tabulated quadrupole moment Q (Stone, IAEA, INDC(NDS)-0833, 2021). A site's number counts its element's sites in the structure's order.", "Spin–orbit coupling is left out, which can move the gradients at and beside Hg. In our tests it moved some heavy elements' by next to nothing, and Bi's in Bi₂Se₃ by over half.", "We haven't compared a gradient at Hg with measurement, so the known error doesn't cover it.", "The gradients are those of the magnetic state, whose order, uneven filling of the orbitals or slight distortion can give a site a gradient or an asymmetry that the structure's symmetry forbids. Where it makes a site's atoms differ, the largest is given. An NQR line leaves out the hyperfine field of that order, which would split it.", "The remaining notes are on the crystal's structure and ground state.", "r²SCAN can choose the wrong magnetic order, or give one to a crystal that really has none."], "structure": {"cell": {"a": 12.897, "b": 8.027, "c": 7.875, "beta": 124.8}, "sites": [["Cs", "4i", 0.3586, 0, 0.6245], ["Hg", "4e", 0.25, 0.25, 0], ["Cd", "2a", 0, 0, 0], ["Cd", "2c", 0, 0, 0.5], ["F", "4i", 0.0781, 0, 0.3218], ["F", "4i", 0.2037, 0, 0.1074], ["F", "8j", 0.0823, 0.2972, 0.9627], ["F", "8j", 0.1514, 0.1937, 0.6788]], "relaxed_in": "r²SCAN", "starting_structure": "a calculated one from the Alexandria database"}, "values": {"sites": {"Cs": {"Vzz_1e21_V_per_m2": -8.91, "asymmetry": 0.04, "isotope": "133Cs", "quadrupole_coupling_size_MHz": 0.739, "highest_NQR_line_MHz": 0.158}, "Hg": {"Vzz_1e21_V_per_m2": -11.3, "asymmetry": 0.6, "Vzz_axis": "at 49° to its shortest bond (to F)", "isotope": "201Hg", "quadrupole_coupling_size_MHz": 106, "highest_NQR_line_MHz": 56.1}, "Cd1": {"Vzz_1e21_V_per_m2": 17.1, "asymmetry": 0.53}, "Cd2": {"Vzz_1e21_V_per_m2": -9.03, "asymmetry": 0.09}, "F1": {"Vzz_1e21_V_per_m2": 8.43, "asymmetry": 0.4}, "F2": {"Vzz_1e21_V_per_m2": -4.07, "asymmetry": 0.64}, "F3": {"Vzz_1e21_V_per_m2": 19.0, "asymmetry": 0.1}, "F4": {"Vzz_1e21_V_per_m2": 14.6, "asymmetry": 0.27}}}, "ground_state": {"method": "r²SCAN", "program": "dft", "energy_above_hull_meV_per_atom": 42, "magnetic_order": "antiferromagnetic"}, "notes_on_the_results": {"notes": ["The remaining notes are on the crystal's structure and ground state.", "The crystal's relaxation began in space group Imma with 18 atoms in the primitive cell, and didn't keep that symmetry.", "At its size, the gap in r²SCAN is typically 20 to 40% too narrow, by our tests, and can be under half the real one."]}, "run_times": {"this_property": ["r²SCAN single point with electric field gradients (36 atoms, 192 k-points, spin-polarised): 51 s on 16 vCPUs (Intel Xeon)."]}}